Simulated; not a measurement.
{"material": "amorphous SiO₂/largely crystalline HfO₂ with an oxide layer of 75% Lu and 25% V", "family": "dipole layers between amorphous silica and largely crystalline hafnia", "design": {"dopant": "Lu", "codopant": "V", "share": 25}, "added_cations_1e14_per_cm2": {"Lu": 5.44, "V": 1.81}, "method": "Learned potentials made this structure. NEP89 quenched the two films, and PET-MAD relaxed them, and then, with every mass set to 25 u, melted the middle of the stack at 5000 K, held it at 3200 K for 4.5 ps, cooled it to 1400 K in 9 ps and then to 100 K, and relaxed it. r²SCAN at 500 eV (PAW, Γ point, dipole correction) then relaxed it for up to 12 steps, towards 0.12 eV/Å. Atoms tagged 0 stayed where the potentials put them, and those tagged 2 moved as one body. The undoped stacks' and crystalline oxides' values were calculated beforehand in the DFT code, with the same PAW files. A threshold shift is the vacuum step of a blank, which is the same stack with a layer of HfO₂, less this stack's.", "check_against_measurements": "This method missed its check: for six elements, differences between mean shifts were 0.32 V off, where 0.25 was allowed and predicting no change gives 0.44. That supports a large change's direction, and not its size. The other quantities are unchecked. No measured shift was compared for Lu. No measured shift was compared for V.", "limits": "There is no silicon channel, gate metal or fixed charge, and the layer was put at the interface by hand. The potentials have no explicit long-range electrostatics. PET-MAD's energies favour large dipoles more than r²SCAN's do, so it probably exaggerates differences between layers. The slab's free faces can set its gap. The melt's height is fixed by an assumed volume for each oxide, which the added thickness mostly repeats.", "note": "This is one small glass. Its step scatters from glass to glass by 0.6 to 1.2 V, depending on the layer, so only the mean of many is a prediction. A state's shares are as the DFT code divides it among the atoms, and another division would give other shares.", "zero_of_the_shifts": "The blank only adds HfO₂ to HfO₂, which should shift nothing, yet its vacuum step lies 0.26 ± 0.05 V from that of the stack with no layer, for an unknown cause. So the zero of these shifts is unsure by about that much, and those from the blank were mostly more negative than the measured ones. This layer's mean shift is negative from the blank and positive from the stack with no layer, so the calculation doesn't show which way it moves a threshold.", "threshold_shift_of_all_cells_V": {"mean": -0.107, "standard_error": 0.081, "cells": 127, "mean_from_the_stack_with_no_layer": 0.166}, "r2SCAN": {"vacuum_step_hafnia_less_silica_eV": -0.326, "slab_gap_eV": 2.149, "highest_filled_state_shares": {"O": 0.93, "Si": 0.0, "Hf": 0.05, "V": 0.0, "Lu": 0.03}, "lowest_empty_state_shares": {"O": 0.24, "Si": 0.0, "Hf": 0.01, "V": 0.74, "Lu": 0.01}, "threshold_shift_V": -0.448, "largest_force_left_eV_per_angstrom": 0.111, "dopants": {"Lu": {"effective_coordination_number": 5.08, "oxygen_bond_angstrom": 2.184, "share_of_its_oxygens_on_Si": 0.32, "share_of_its_oxygens_on_Hf": 0.56}, "V": {"effective_coordination_number": 3.97, "oxygen_bond_angstrom": 1.75, "share_of_its_oxygens_on_Si": 0.0, "share_of_its_oxygens_on_Hf": 0.38}}, "Si_O_Si_bridges": 43, "oxygens_on_one_Si": 10, "O_O_bonds": 0}, "structure_from_the_learned_potentials": {"cell_angstrom": [10.5, 10.5, 29.0], "elements": "O O O O O O Si O O O O Si O Si O O O O O O Si Si O O O Si O O Si Si O O Si O O O Si Si O O O Si O Si O Si O O O O O Si Si Si O O Si Si O Si O Si O Si O O O Si O O O Si O O O Hf O O O Hf Hf Hf O O O Hf Hf O O O O O O O O O O O Hf O O Hf O Hf O Hf O O Hf Hf O O Hf O O Hf Hf Hf O O O O O Hf Hf Hf O O O O O O Hf O O O Hf Hf O O Hf Hf O O O O V O O Lu Lu O O O O Lu Lu O O O O O Lu O Lu V", "tags": "1000110101101101010001000110101111010011010010111001100011011011001000101211222212112122121222211111122121122121211221122221211112122112111222121111111111111111111111", "positions_angstrom": [[3.055, 4.579, 11.777], [0.661, 9.747, 7.999], [6.392, 0.08, 5.735], [7.056, 6.276, 7.624], [7.784, 8.245, 10.111], [6.591, 4.105, 9.291], [3.548, 4.322, 8.246], [1.692, 1.298, 12.237], [1.014, 5.761, 5.376], [1.232, 9.914, 10.461], [4.95, 2.569, 11.099], [2.032, 4.522, 5.675], [2.09, 7.919, 8.989], [6.783, 9.426, 9.764], [0.21, 8.219, 5.881], [8.795, 2.042, 9.248], [8.786, 9.761, 6.724], [3.874, 5.382, 9.444], [6.623, 9.384, 8.149], [3.448, 2.837, 8.894], [7.683, 5.137, 8.555], [4.556, 8.642, 11.779], [4.848, 4.446, 7.277], [6.923, 8.059, 5.799], [3.56, 4.6, 5.024], [0.837, 6.833, 9.182], [5.64, 5.015, 11.484], [0.083, 6.417, 7.788], [1.865, 9.565, 9.024], [8.781, 2.547, 7.749], [8.78, 7.07, 12.244], [4.005, 7.118, 11.5], [8.784, 7.128, 10.657], [3.333, 9.727, 11.989], [0.452, 0.403, 5.621], [10.285, 2.123, 13.972], [10.4, 6.648, 6.178], [6.131, 1.59, 6.302], [1.271, 5.468, 9.99], [6.979, 8.154, 15.909], [1.228, 3.154, 5.226], [1.422, 4.956, 11.534], [7.602, 1.926, 6.861], [0.953, 1.858, 6.188], [10.296, 7.568, 10.179], [5.069, 4.354, 5.67], [8.479, 5.76, 9.822], [5.354, 9.118, 10.463], [7.495, 2.841, 11.39], [2.431, 1.623, 6.797], [10.278, 2.245, 7.242], [0.192, 2.145, 12.436], [8.272, 1.6, 10.689], [3.51, 1.493, 7.989], [5.62, 2.829, 5.35], [5.017, 1.381, 7.455], [6.222, 6.824, 16.575], [6.16, 3.584, 10.791], [8.871, 6.285, 5.691], [4.196, 5.584, 11.023], [0.633, 3.562, 11.782], [7.275, 6.494, 6.033], [5.076, 0.231, 15.967], [1.776, 10.15, 11.929], [2.263, 4.556, 7.287], [8.531, 4.134, 7.617], [7.35, 0.296, 10.438], [10.399, 9.663, 6.554], [6.222, 5.468, 5.278], [3.064, 0.186, 8.798], [0.862, 9.507, 13.077], [7.186, 9.444, 6.614], [6.018, 9.415, 18.338], [4.098, 10.223, 23.964], [4.126, 6.708, 20.298], [9.419, 8.095, 19.864], [9.334, 2.577, 21.963], [7.594, 7.783, 23.919], [7.6, 10.226, 23.967], [5.846, 3.824, 23.547], [5.642, 2.831, 19.905], [7.597, 1.166, 22.442], [1.88, 3.758, 17.948], [9.439, 6.812, 18.21], [4.096, 2.53, 23.914], [0.471, 0.31, 18.413], [4.1, 6.411, 22.441], [9.347, 0.047, 22.153], [1.948, 6.641, 18.008], [4.095, 4.974, 23.972], [0.235, 7.491, 15.381], [2.34, 2.57, 21.961], [0.601, 4.97, 23.976], [9.342, 7.824, 21.961], [5.849, 0.048, 22.149], [4.122, 9.208, 20.163], [0.609, 3.928, 20.148], [7.197, 5.532, 16.503], [2.389, 2.743, 19.772], [7.72, 6.634, 20.246], [0.873, 9.577, 16.753], [5.85, 9.076, 23.539], [5.843, 2.574, 21.958], [2.56, 7.901, 19.741], [7.596, 4.975, 23.976], [9.308, 2.818, 19.815], [9.433, 4.203, 18.158], [0.591, 2.528, 23.917], [9.344, 3.825, 23.551], [5.8, 8.044, 19.877], [5.849, 5.295, 22.157], [0.702, 1.871, 16.524], [7.597, 6.414, 22.446], [0.377, 1.404, 20.2], [9.111, 9.48, 18.251], [2.351, 9.073, 23.539], [0.601, 6.408, 22.444], [7.498, 0.155, 18.87], [4.138, 2.889, 16.536], [2.356, 7.82, 21.954], [7.59, 2.532, 23.919], [4.104, 7.781, 23.912], [9.349, 5.298, 22.164], [2.046, 7.969, 16.454], [4.097, 1.162, 22.439], [0.607, 5.294, 18.667], [0.596, 6.648, 20.285], [6.116, 6.806, 18.224], [9.132, 1.494, 18.182], [0.606, 7.779, 23.911], [4.08, 1.438, 20.355], [2.349, 5.292, 22.154], [9.348, 9.077, 23.544], [7.634, 9.189, 20.273], [0.75, 9.17, 19.638], [0.599, 10.22, 23.97], [7.816, 5.511, 18.481], [5.017, 8.902, 15.076], [4.031, 3.87, 19.636], [2.345, 0.044, 22.15], [0.596, 1.16, 22.444], [2.347, 3.824, 23.547], [6.972, 2.345, 15.984], [5.85, 7.823, 21.954], [9.603, 1.323, 11.573], [3.028, 8.956, 15.009], [2.233, 3.0, 16.217], [7.687, 1.474, 20.384], [3.1, 8.834, 17.916], [1.027, 0.362, 14.956], [4.209, 0.103, 18.538], [1.149, 6.066, 12.601], [5.39, 8.719, 13.154], [1.876, 4.327, 15.418], [9.282, 0.039, 15.456], [9.143, 8.618, 16.321], [3.615, 2.527, 12.692], [5.174, 2.247, 14.04], [2.314, 1.148, 18.459], [7.383, 3.926, 19.641], [5.939, 1.519, 18.435], [4.75, 7.056, 15.91], [9.1, 2.054, 15.931], [2.566, 1.88, 14.756], [0.004, 7.534, 13.289], [5.354, 1.964, 15.693]]}, "structure_after_r2SCAN": {"cell_angstrom": [10.5, 10.5, 29.0], "elements": "O O O O O O Si O O O O Si O Si O O O O O O Si Si O O O Si O O Si Si O O Si O O O Si Si O O O Si O Si O Si O O O O O Si Si Si O O Si Si O Si O Si O Si O O O Si O O O Si O O O Hf O O O Hf Hf Hf O O O Hf Hf O O O O O O O O O O O Hf O O Hf O Hf O Hf O O Hf Hf O O Hf O O Hf Hf Hf O O O O O Hf Hf Hf O O O O O O Hf O O O Hf Hf O O Hf Hf O O O O V O O Lu Lu O O O O Lu Lu O O O O O Lu O Lu V", "tags": "1000110101101101010001000110101111010011010010111001100011011011001000101211222212112122121222211111122121122121211221122221211112122112111222121111111111111111111111", "positions_angstrom": [[3.08, 4.651, 11.762], [0.661, 9.747, 7.999], [6.392, 0.08, 5.735], [7.056, 6.276, 7.624], [7.709, 8.196, 10.15], [6.592, 4.105, 9.284], [3.548, 4.322, 8.246], [1.766, 1.365, 12.167], [1.014, 5.761, 5.376], [1.215, 9.959, 10.442], [4.944, 2.594, 11.099], [2.032, 4.522, 5.675], [2.085, 7.936, 9.0], [6.794, 9.435, 9.763], [0.21, 8.219, 5.881], [8.8, 2.048, 9.245], [8.786, 9.761, 6.724], [3.883, 5.399, 9.424], [6.623, 9.384, 8.149], [3.448, 2.837, 8.894], [7.683, 5.137, 8.555], [4.594, 8.69, 11.729], [4.848, 4.446, 7.277], [6.923, 8.059, 5.799], [3.56, 4.6, 5.024], [0.823, 6.865, 9.179], [5.666, 5.03, 11.466], [0.083, 6.417, 7.788], [1.865, 9.577, 9.022], [8.781, 2.547, 7.749], [8.814, 7.042, 12.243], [4.069, 7.158, 11.458], [8.77, 7.118, 10.66], [3.345, 9.728, 11.943], [0.452, 0.403, 5.621], [10.465, 2.166, 13.94], [10.4, 6.648, 6.178], [6.131, 1.59, 6.302], [1.274, 5.508, 9.974], [7.165, 8.256, 15.814], [1.228, 3.154, 5.226], [1.455, 5.018, 11.518], [7.602, 1.926, 6.861], [0.953, 1.858, 6.188], [10.259, 7.608, 10.147], [5.069, 4.354, 5.67], [8.492, 5.752, 9.814], [5.329, 9.208, 10.396], [7.499, 2.84, 11.382], [2.431, 1.623, 6.797], [10.278, 2.245, 7.242], [0.275, 2.193, 12.39], [8.302, 1.611, 10.694], [3.51, 1.493, 7.989], [5.62, 2.829, 5.35], [5.017, 1.381, 7.455], [6.399, 6.94, 16.493], [6.164, 3.585, 10.787], [8.871, 6.285, 5.691], [4.233, 5.619, 10.997], [0.654, 3.633, 11.757], [7.275, 6.494, 6.033], [5.371, 0.361, 15.797], [1.818, 10.217, 11.884], [2.263, 4.556, 7.287], [8.531, 4.134, 7.617], [7.426, 0.273, 10.444], [10.399, 9.663, 6.554], [6.222, 5.468, 5.278], [3.064, 0.186, 8.798], [0.907, 9.593, 13.043], [7.186, 9.444, 6.614], [6.278, 9.544, 18.243], [4.361, 10.363, 23.87], [4.38, 6.846, 20.196], [9.662, 8.222, 19.787], [9.598, 2.717, 21.869], [7.857, 7.923, 23.825], [7.863, 10.366, 23.873], [6.108, 3.964, 23.453], [5.906, 2.959, 19.809], [7.86, 1.306, 22.348], [2.126, 3.88, 17.812], [9.665, 6.966, 18.092], [4.359, 2.67, 23.82], [0.728, 0.43, 18.36], [4.364, 6.551, 22.347], [9.61, 0.187, 22.059], [2.196, 6.758, 17.92], [4.358, 5.114, 23.878], [0.435, 7.591, 15.317], [2.604, 2.71, 21.868], [0.864, 5.11, 23.883], [9.605, 7.964, 21.867], [6.112, 0.188, 22.056], [4.367, 9.35, 20.061], [0.884, 4.053, 20.042], [7.375, 5.647, 16.412], [2.666, 2.878, 19.68], [7.986, 6.767, 20.141], [1.1, 9.646, 16.717], [6.113, 9.216, 23.445], [6.106, 2.714, 21.865], [2.818, 8.034, 19.649], [7.858, 5.115, 23.882], [9.557, 2.957, 19.729], [9.68, 4.353, 18.088], [0.854, 2.668, 23.823], [9.607, 3.965, 23.457], [6.04, 8.184, 19.789], [6.112, 5.435, 22.063], [0.929, 1.947, 16.438], [7.86, 6.554, 22.353], [0.634, 1.534, 20.112], [9.373, 9.623, 18.215], [2.614, 9.212, 23.446], [0.864, 6.548, 22.35], [7.75, 0.286, 18.801], [4.356, 2.962, 16.49], [2.62, 7.96, 21.861], [7.853, 2.672, 23.826], [4.367, 7.921, 23.818], [9.612, 5.438, 22.07], [2.295, 8.067, 16.375], [4.36, 1.302, 22.345], [0.846, 5.424, 18.582], [0.834, 6.771, 20.187], [6.341, 6.941, 18.142], [9.385, 1.627, 18.105], [0.869, 7.919, 23.817], [4.336, 1.576, 20.254], [2.612, 5.432, 22.06], [9.611, 9.217, 23.45], [7.875, 9.332, 20.203], [1.012, 9.29, 19.57], [0.862, 10.359, 23.876], [8.048, 5.649, 18.376], [5.209, 9.024, 14.985], [4.294, 4.0, 19.51], [2.608, 0.184, 22.057], [0.859, 1.3, 22.35], [2.61, 3.964, 23.453], [7.194, 2.512, 15.915], [6.113, 7.963, 21.861], [9.65, 1.38, 11.568], [3.217, 9.118, 14.92], [2.456, 3.04, 16.17], [7.94, 1.621, 20.292], [3.356, 8.961, 17.805], [1.262, 0.374, 14.91], [4.463, 0.242, 18.439], [1.189, 6.15, 12.565], [5.495, 8.804, 13.055], [2.131, 4.277, 15.214], [9.474, 0.082, 15.426], [9.358, 8.676, 16.328], [3.679, 2.645, 12.79], [5.397, 2.521, 13.963], [2.563, 1.29, 18.35], [7.631, 4.065, 19.539], [6.2, 1.649, 18.34], [4.91, 7.188, 15.859], [9.305, 2.097, 15.862], [2.838, 1.806, 14.718], [0.037, 7.62, 13.255], [5.587, 2.114, 15.592]]}, "run_times": ["melt and quench of 2 cells with the learned potential PET-MAD, 64 runs (166 atoms): 2,154 to 5,784 s each on 4 vCPUs (AMD EPYC, Intel Xeon).", "r²SCAN relaxation, 128 runs (166 atoms): 105 to 1,331 s each on 16 vCPUs (AMD EPYC, Intel Xeon).", "HSE06 single point, 4 runs (166 atoms): 448 to 877 s each on 16 vCPUs (AMD EPYC, Intel Xeon)."]}